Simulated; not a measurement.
{"formula": "BaZnSi", "space_group": "Pmmm", "property": "relaxed structure and formation energy", "method": {"name": "r²SCAN", "program": "dft", "known_error": "On alloys and other crystals with few anions or none in our tests, it missed measured formation enthalpies by 0.05 eV per atom and volumes by 1.5% on average. Its competing phases and elements may have used any of our builds. Put on one zero, their energies agreed within 0.13 meV per atom in nine of ten, but about one magnetic run in fifty ended in another state."}, "notes": ["A learned potential took the relaxation's first steps, and DFT finished it. No distortion of lower symmetry was looked for, except any that an order of spins or orbitals brings, so the crystal may be unstable against one.", "The hull is built from a list of measured and predicted phases of these elements, in the same method. Most of those were relaxed by a learned potential and then loosely by DFT, which in a few left the potential's cell as it was.", "The states at the Fermi level are averaged over about 0.1 eV.", "A label such as Ba1 counts that element's sites, in the structure's order.", "The formation energy is relative to bcc Ba, hcp Zn and diamond Si."], "caution": "Some of these results are doubtful; see the notes after them.", "structure": {"cell": {"a": 4.307, "b": 4.958, "c": 7.524}, "sites": [["Ba", "1a", 0, 0, 0], ["Ba", "1d", 0.5, 0, 0.5], ["Zn", "2r", 0, 0.5, 0.3257], ["Si", "2t", 0.5, 0.5, 0.1618]], "relaxed_in": "r²SCAN", "before_relaxation": {"source": "a calculated one from the Alexandria database", "space_group": "Pmmm", "cell": {"a": 4.332, "b": 4.982, "c": 7.584}, "sites": [["Ba", "1a", 0, 0, 0], ["Ba", "1d", 0.5, 0, 0.5], ["Zn", "2r", 0, 0.5, 0.3258], ["Si", "2t", 0.5, 0.5, 0.1601]]}}, "values": {"formation_energy_eV_per_atom": -0.426, "energy_above_hull_meV_per_atom": 43, "cohesive_energy_eV_per_atom": 3.15, "band_gap_eV": 0.0, "states_at_fermi_level_per_eV_per_atom": 0.37, "unenhanced_sommerfeld_coefficient_mJ_per_K2_per_mol_of_atoms": 0.86, "density_g_per_cm3": 4.77, "volume_Å3_per_atom": 26.78, "magnetic_order": "none", "dimensions_of_bonding": 3, "is_polar": false, "nearest_neighbours_Å": {"Si–Si": 2.43, "Zn–Si": 2.48, "Ba–Zn": 3.49}, "neighbours": {"Ba1": "4 Zn at 3.49 Å, 8 Si at 3.50 Å and 6 Ba (2 at 4.31 and 4 at 4.33 Å)", "Ba2": "8 Zn at 3.54 Å, 4 Si at 3.55 Å and 6 Ba (2 at 4.31 and 4 at 4.33 Å)", "Zn": "2 Si at 2.48 Å, 1 Zn at 2.62 Å and 6 Ba (2 at 3.49 and 4 at 3.54 Å)", "Si": "1 Si at 2.43 Å, 2 Zn at 2.48 Å and 6 Ba (4 at 3.50 and 2 at 3.55 Å)"}, "lowest_mixture_of_other_formulas": [{"formula": "Ba3ZnSi3", "space_group": "Imm2", "share_of_atoms": 0.412, "formation_energy_eV_per_atom": -0.492, "structure_is_from": "Alexandria"}, {"formula": "Ba3Zn2Si4", "space_group": "C2/m", "share_of_atoms": 0.353, "formation_energy_eV_per_atom": -0.494, "structure_is_from": "Alexandria"}, {"formula": "BaZn5", "space_group": "Cmcm", "share_of_atoms": 0.235, "formation_energy_eV_per_atom": -0.26, "structure_is_from": "the Materials Project"}], "energy_above_that_mixture_meV_per_atom": 13}, "measured": ["Measured on BaZnSi (P63/mmc): volume 26.90 Å³/atom (diffraction)."], "notes_on_the_results": {"notes": ["The crystal lies 43 meV per atom above another structure of this formula, a measured one (COD 1527803) in space group P6_3/mmc. That structure has a formation energy of −0.468 eV per atom and 26.8 Å³ per atom, and is listed with 6 atoms in its primitive cell. On its own mesh of k-points, that structure's gap is zero in r²SCAN.", "No lower state came from starting with parallel spins."]}, "run_times": {"relaxation_and_ground_state": ["The learned potential PET-MAD, first guess at the structure, which DFT may not use (6 atoms): 12 s on 4 vCPUs (AMD EPYC).", "r²SCAN single point, 5 runs (6 atoms): from 5 s (192 k-points, light settings) to 9 s (560 k-points) on 4 vCPUs (AMD EPYC), summing to 38 s.", "r²SCAN relaxation (6 atoms, 240 k-points, 5 steps): 10 s on 4 vCPUs (AMD EPYC).", "r²SCAN relaxation (6 atoms, 560 k-points, 4 steps): 6 s on 16 vCPUs (AMD EPYC).", "r²SCAN single point with band energies (6 atoms, 280 k-points, bands at 254 k-points): 6 s on 16 vCPUs (Intel Xeon).", "Together these used 7.2 vCPU-minutes."]}}